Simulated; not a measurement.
{"formula": "PrSi", "space_group": "Pnma", "property": "electron–phonon coupling and superconductivity", "method": {"name": "Harmonic phonons and their coupling to the electrons by linear response in r²SCAN, without spin–orbit coupling, and then the isotropic Eliashberg equations, with an assumed μ* of 0.13, the conventional value (arXiv:cond-mat/9604124), which we take at the phonons' root mean square energy", "program": "our DFT code", "known_error": "In our tests on 39 superconductors it gave 0.3 to 5.5 times the measured transition temperature, and typically 1.3 times, on 20 its λ was typically 1.5 times the value inferred from experiment, and a few metals that hardly superconduct, or don't, got transitions of up to 12 K, but no crystal in those tests has 4f moments."}, "notes": ["The mesh of phonons stands for a supercell 12 Å wide. The electrons' smearing of 0.4 eV, with which the phonons were calculated, can hide a weak charge-density wave. For the sums over the Fermi surface, the phonons and their coupling were interpolated onto a much denser mesh.", "With an eighth of the points on the mesh for the Fermi surface, λ comes out within 1%, and the transition within 0.1 K. The full mesh's density of states is within 3% of the converged one. The phonons' own mesh wasn't refined. At q = (0.5, 0, 0), q = (0.5, 0, 0.5), q = (0.5, 0.5, 0) and q = (0.5, 0.5, 0.5) in the reciprocal axes of the cell that is given, where a distortion would double the primitive cell, the phonons are merely interpolated, so an instability there could be missed.", "The 4f moments of Pr, which would break the pairs and could remove any transition, are left out.", "A transition temperature of zero means that none was found down to 0.1 K.", "Our own script gets the gap at 0 K, which is Δ and not 2Δ, from the isotropic transition by Mitrović's fit, the coherence length from that gap, and the penetration depth from λ and the plasma energy, as means over directions for a crystal without defects.", "The remaining notes are on the crystal's structure and ground state.", "Pr is calculated as trivalent, with its 4f electrons held in the core, so their moment and levels are left out. Its PAW file is pslibrary's, regenerated with an added f projector that was set by agreement with VASP."], "caution": "Some of these results are doubtful; see the notes after them.", "values": {"electron_phonon_coupling_lambda": 0.4, "lambda_by_the_element_that_moves": {"Pr": 0.26, "Si": 0.14}, "three_lowest_branches_share_of_lambda_percent": 20, "most_strongly_coupled_share_of_the_zone_that_gives_half_of_lambda_percent": 43, "superconducting_temperature_without_4f_moments_K": 0.29, "superconducting_temperature_at_other_mu_star_without_4f_moments_K": {"0.10": 0.69, "0.16": 0}, "superconducting_temperature_anisotropic_without_4f_moments_K": 0.35, "superconducting_temperature_by_mcmillans_formula_without_4f_moments_K": 0.34, "superconducting_temperature_by_allen_and_dynes_formula_without_4f_moments_K": 0.34, "superconducting_gap_without_4f_moments_meV": 0.044, "london_penetration_depth_without_4f_moments_nm": 73, "coherence_length_without_4f_moments_nm": 1300, "sommerfeld_coefficient_with_phonon_enhancement_mJ_per_K2_per_mol_of_formula_units": 4.3, "states_of_both_spins_at_fermi_level_per_eV_per_atom": 0.65, "plasma_energy_eV": 3.2, "root_mean_square_fermi_speed_1e6_m_per_s": 0.39, "coupling_weighted_logarithmic_mean_phonon_energy_meV": 16, "coupling_weighted_root_mean_square_phonon_energy_meV": 21, "lambda_times_mean_square_phonon_energy_meV2": 170, "phonon_energy_below_which_half_of_lambda_lies_meV": 14, "highest_phonon_energy_meV": 39}, "structure": {"cell": {"a": 8.358, "b": 3.967, "c": 5.985}, "sites": [["Pr", "4c", 0.1794, 0.25, 0.1133], ["Si", "4c", 0.0345, 0.25, 0.6192]], "relaxed_in": "r²SCAN", "starting_structure": "a calculated one from the Materials Project"}, "ground_state": {"method": "r²SCAN", "program": "our DFT code", "energy_above_hull_meV_per_atom": 0, "magnetic_order_without_4f_moments": "none"}, "notes_on_the_results": {"notes": ["The anisotropic transition temperature is from equations that let the gap vary over the Fermi surface, and follow the density of states away from the Fermi level. At a quarter of that temperature, the middle 90% of the states at the Fermi level have gaps of 0.039 to 0.069 meV, a spread of 57% of their mean. With a transition under 1 K, that spread is unsure, and isn't among the values."]}, "run_times": {"this_property": ["Our DFT code, r²SCAN single point, 2 runs (8 atoms): 7 s (48 k-points) and 16 s (432 k-points) on 4 vCPUs (AMD EPYC).", "Our DFT code, r²SCAN relaxation (8 atoms, 210 k-points, 2 steps): 6 s on 16 vCPUs (AMD EPYC).", "Our DFT code, r²SCAN DFPT electron–phonon coupling with its ground state, Boltzmann resistivity and Eliashberg equations (8 atoms, 216 k-points, 8-point q-mesh, 4,096-point fine k- and q-mesh): 35 min on 60 vCPUs (Intel Xeon).", "Together these used 35 vCPU-hours."]}}